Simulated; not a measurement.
{"formula": "ScIn2CrO6", "space_group": "R3", "property": "refractive index and optical absorption", "method": {"name": "r²SCAN+U by independent particles, moved to HSE06's gap, without excitons, local fields, phonons or spin–orbit coupling", "program": "dft", "known_error": "We have no test on magnets, and in our tests on 54 other crystals with direct gaps over 1.2 eV, it missed the refractive index measured below the gap by 3% on average."}, "notes": ["In a magnet one shift for all transitions is crude, and those within an ion's own shell, which colour many such crystals, are missing.", "Spin–orbit coupling, which is left out, may change the gap and this spectrum.", "The onsets share the error of HSE06's gap. In our tests on 44 magnetic insulators of 3d metals, HSE06 missed the measured gap, mostly an edge of absorption, by 0.7 eV on average, and was usually too wide.", "The remaining notes are on the crystal's structure and ground state.", "In our tests on oxides, the gap in r²SCAN with a U missed measured ones by 0.5 eV on average, and was about as often too wide as too narrow.", "r²SCAN+U can choose the wrong magnetic order, or give one to a crystal that really has none."], "caution": "Some of these results are doubtful; see the notes after them.", "structure": {"cell": {"a": 5.332, "c": 14.174}, "sites": [["Sc", "3a", 0, 0, 0], ["In", "3a", 0, 0, 0.2127], ["In", "3a", 0, 0, 0.7185], ["Cr", "3a", 0, 0, 0.5075], ["O", "9b", 0.0116, 0.6329, 0.7696], ["O", "9b", 0.0216, 0.3021, 0.5993]], "relaxed_in": "r²SCAN+U (U = 1 eV on Cr)", "starting_structure": "a calculated one from the Alexandria database"}, "values": {"refractive_index_at_long_wavelengths": 2.05, "electronic_permittivity": 4.21, "refractive_index_at_589_nm": 2.1, "refractive_index_at_589_nm_by_polarisation": {"across c": 2.11, "along c": 2.07}, "birefringence_at_long_wavelengths": 0.045, "birefringence_at_589_nm": 0.049, "abbe_number": 31, "onset_of_direct_absorption_at_1_per_μm_eV": 4.34, "onset_above_band_gap_eV": 0.75, "onset_of_direct_absorption_at_10_per_μm_eV": 4.92, "direct_absorption_at_589_nm_per_μm": 0, "efficiency_of_an_ideal_solar_cell_0.5_μm_thick_by_direct_absorption_percent": 0.0}, "ground_state": {"method": "r²SCAN+U", "program": "dft", "energy_above_hull_meV_per_atom": 54, "magnetic_order": "antiferromagnetic"}, "notes_on_the_results": {"notes": ["Every transition is moved up by 1.18 eV, which makes the least direct gap 3.77 eV, as in HSE06. The band gap in HSE06 is 3.58 eV, and without phonons nothing is absorbed between the two.", "The transition across r²SCAN+U's least direct gap is weak: its Kane energy 2|p|²/m is 0.07 eV, as a mean over polarisations (0.02 across c and 0.17 along c). The first transition at that point whose mean Kane energy is 1 eV or more lies 0.89 eV higher.", "Direct absorption that is under 1 per μm, but can still matter in a thick piece, begins at the least direct gap of 3.77 eV.", "Some polarisation reaches 1 per μm at 4.24 eV, and at 4.48 eV all of them do, a spread of 0.24 eV. By axis, it is first reached at 4.30 eV across c and 4.46 eV along c.", "Up to 11 eV, the mean ε₂, smoothed by 0.1 eV, has peaks of 6.5 at 7.3 eV and 4.1 at 9.9 eV.", "The order of its spins splits polarisations that the given structure makes alike, so the spread of the onsets is unsure, and the birefringence may owe something to that order."]}, "run_times": {"this_property": ["HSE06 single point with band energies (20 atoms, 32 k-points, bands at 2 k-points, spin-polarised): 80 s on 16 vCPUs (AMD EPYC).", "r²SCAN+U single point with independent-particle optics (20 atoms, 200 k-points, 161 bands, k·p interpolation between the k-points, spin-polarised): 1.9 min on 16 vCPUs (AMD EPYC).", "r²SCAN+U single point with independent-particle optics (20 atoms, 200 k-points, 1 k-point for the optics, 50 empty bands, spin-polarised): 2.2 min on 16 vCPUs (AMD EPYC).", "Together these used 87 vCPU-minutes."]}}